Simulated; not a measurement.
{"formula": "Sc2Ru5SnB2", "space_group": "P4/mbm", "property": "electric field gradients and quadrupole couplings", "method": {"name": "r²SCAN", "program": "dft", "known_error": "In our tests on 74 crystals, 83 quadrupole couplings of various elements lay typically 10% from the measured ones, and within 25% four times in five, though small ones can be far off."}, "notes": ["The gradients are for atoms at rest. Vzz is the tensor's principal value of largest size. A coupling is the size of eQVzz/h, for the isotope's tabulated quadrupole moment Q (Stone, IAEA, INDC(NDS)-0833, 2021). A site's number counts its element's sites in the structure's order.", "Spin–orbit coupling is left out, which can move the gradients at and beside Sn. In our tests it moved some heavy elements' by next to nothing, and Bi's in Bi₂Se₃ by over half."], "caution": "Some of these results are doubtful; see the notes after them.", "structure": {"cell": {"a": 9.48, "c": 3.061}, "sites": [["Sc", "4g", 0.1753, 0.6753, 0], ["Ru", "2c", 0, 0.5, 0.5], ["Ru", "8j", 0.0712, 0.2221, 0.5], ["Sn", "2a", 0, 0, 0], ["B", "4g", 0.378, 0.878, 0]], "relaxed_in": "r²SCAN", "starting_structure": "a calculated one from the Alexandria database"}, "values": {"sites": {"Sc": {"Vzz_1e21_V_per_m2": -2.07, "asymmetry": 0.82, "isotope": "45Sc", "quadrupole_coupling_size_MHz": 11.0, "highest_NQR_line_MHz": 2.19}, "Ru1": {"Vzz_1e21_V_per_m2": -7.36, "asymmetry": 0.69, "isotope": "101Ru", "quadrupole_coupling_size_MHz": 81.9, "highest_NQR_line_MHz": 22.8}, "Ru2": {"Vzz_1e21_V_per_m2": 2.5, "asymmetry": 0.7, "isotope": "101Ru", "quadrupole_coupling_size_MHz": 27.8, "highest_NQR_line_MHz": 7.73}, "Sn": {"Vzz_1e21_V_per_m2": 11.2, "asymmetry": 0.0}, "B": {"Vzz_1e21_V_per_m2": 0.2, "asymmetry": 0.59, "Vzz_axis": "at right angles to c", "isotope": "11B", "quadrupole_coupling_size_MHz": 0.196, "highest_NQR_line_MHz": 0.104}}}, "ground_state": {"method": "r²SCAN", "program": "dft", "energy_above_hull_meV_per_atom": 22, "magnetic_order": "none"}, "notes_on_the_results": {"notes": ["By Löwdin's projections, B's p orbital along the axis of Vzz holds 0.87 electrons, and the two across it 0.86 each on average. These counts move charge from anions to cations, so they compare only between sites with like neighbours, and to about 0.03 electron. In our tests an imbalance of under 0.2 electron followed the gradient poorly.", "At Sc, Ru1, Ru2 and Sn, a coarser mesh of k-points may change the gradient by up to a quarter, or by 0.04 × 10²¹ V/m² where it is small.", "Where the asymmetry is near 1, Vzz's sign and axis say little."]}, "run_times": {"this_property": ["r²SCAN single point with electric field gradients, 2 runs (20 atoms): 12 s (324 k-points) and 18 s (700 k-points) on 16 vCPUs (AMD EPYC).", "r²SCAN single point (20 atoms, 324 k-points): 18 s on 16 vCPUs (AMD EPYC).", "Together these used 13 vCPU-minutes."]}}